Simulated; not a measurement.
{"formula": "Pd3P2S8", "space_group": "P-3m1", "property": "the band gap as a Kohn–Sham gap plus an explicit derivative discontinuity", "method": {"name": "the GLLB-SC potential, starting from the crystal as relaxed in r²SCAN+rVV10", "program": "GPAW 26.7.0", "run_in": "GLLB-SC", "in_general": "Kuisma and colleagues' potential (2010) models exact exchange, and jumps when an electron is added. It runs self-consistently on the ground state's structure, in any antiferromagnetic order, without spin–orbit coupling. Against measured gaps (Tran and Blaha's list, 2017), at measured cells, ours err by 0.35 eV without bias for 29 common s–p semiconductors. They average 0.8 eV too high for 19 wide-gap insulators, and 0.9 too low for four copper(I) compounds. GPAW gives the levels and the discontinuity, and our own scripts find the band edges. Any check in JDFTx uses pseudopotentials from an atomic solver of our own, since it can't read GPAW's files."}, "values": {"band_gap_in_GLLB-SC_in_eV": 2.56, "excess_of_the_least_direct_gap_over_the_band_gap_in_GLLB-SC_in_eV": 0.15}, "structure": {"cell": {"a": 6.882, "c": 7.242}, "sites": [["Pd", "3e", 0.5, 0, 0], ["P", "2d", "1/3", "2/3", 0.3333], ["S", "2d", "1/3", "2/3", 0.5972], ["S", "6i", 0.1794, 0.8206, 0.1872]], "relaxed_in": "r²SCAN+rVV10", "starting_structure": "a measured one from the Crystallography Open Database"}, "notes_on_the_results": {"notes": ["Band gap in GLLB-SC, by GPAW, on the structure that r²SCAN+rVV10 gave: 2.56 eV, indirect, from A to K. The least direct gap is 2.71 eV, at K.", "The Kohn–Sham levels lie 1.84 eV apart, and the derivative discontinuity raises the empty ones by 0.73 eV.", "Band gap in r²SCAN+rVV10 itself, by our DFT code in the ground state: 1.69 eV, indirect, from A to K."]}, "run_times": {"this_calculation": ["GPAW, GLLB-SC ground state and band-edge search (13 atoms, 48 k-points): 3.5 min on 16 vCPUs (AMD EPYC)."]}}